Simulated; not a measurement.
{"subject": "Segregation of Au in place of Si, at charge 0, to the Σ13 (510)[001] symmetric tilt boundary of Si (diamond)", "series": ["Guests in place of Si at the Σ13 (510)[001] symmetric tilt boundary of Si (diamond), in which the guest or its charge changes", "Au in place of Si, at charge 0, at the grain boundaries of Si (diamond), in which the boundary changes"], "method": "Plane-wave PAW r²SCAN, at a cutoff of 420 eV, with no spin–orbit coupling, zero-point energy or entropy. The periodic cell has 232 sites and one guest for every 1.51 nm² of the boundary, 10.9 Å from its images. Its size is fixed, and its second boundary is 15.7 Å away. The learned potential PET-MAD proposed forms at the boundary from 57 starts. r²SCAN relaxed 10 of those forms, mostly the likeliest to be lowest, and then 9 distortions of its lowest. The perfect crystal, in a cell of 216 sites, was searched likewise. Throughout, the perfect crystal included, the guest replaces one Si atom. It may prefer another sort of site, which isn't compared here. A guest beside a vacancy wasn't tried, and a large one may lie lower there. Relaxations ran to 0.015 eV/Å, looser than the program's default, on 4 k-points with a Gaussian smearing of 0.01 eV. Each energy is a single point, with a search for lower electronic states, extrapolated to no smearing. The other cells' meshes are about as dense. The other methods are such single points on r²SCAN's lowest structures, scaled to their own volume of Si: HSE06 (330 eV, lengths × 0.999), DD-PBE0 (330 eV, lengths × 1.0024) and PBEsol (330 eV, lengths × 0.9978). DD-PBE0 is the dielectric-dependent hybrid, with 8.5% of exact exchange, from r²SCAN's ε∞ of the crystal. The hybrids' search is the program's lighter one, without its test of stability. Levels are one-electron energies, averaged over the k-points and counted from the perfect crystal's valence edge in the same method. Up to four near the gap are listed, if they lie in it or have a fifth of their weight near the guest. Neighbours are an element's atoms up to 1.25 times as far as its nearest. A segregation energy is a form's energy less that of the guest's lowest form in the perfect crystal, so a negative one means that the boundary binds it. Whether the guest would dissolve or precipitate isn't tested.", "known_errors": "In our tests on 11 cases in semiconductors, twice the area moved the lowest segregation energy by 0.02 eV on average (5% of the mean size, and at most 0.15 eV). Harder searches on other potentials found a form over 0.05 eV lower, in the bulk or at the boundary, in none of 20 random cases.", "lab_check": "Too few measurements could be compared to pass or fail our segregation energies in semiconductors. The mean error of r²SCAN was 0.62 eV for 3 enthalpies in polycrystalline Si (52% of their size, with all of ours too weakly bound). The median of three of our higher-energy boundaries stood for a polycrystal.", "clean_boundary": {"method": "r²SCAN", "crystal": "diamond", "sigma": 13, "disorientation_deg": 22.62, "energy_J_m2": 0.705, "excess_volume_A": 0.25, "work_of_separation_J_m2": 2.79, "roomiest_hole_radius_A": 2.68, "roomiest_hole_radius_in_the_bulk_A": 2.36, "repeat_in_coincidence_cells": 1, "found_by": "A search of 2,244 trials on interatomic potentials, ranked by the learned PET-MAD, varied the grains' slide, the boundary's number of atoms and its repeat, at the crystal's composition. r²SCAN relaxed the lowest candidates, and this is the lowest of those that ended soundly, or the simplest that ties with it. Another form lies within 3% of its energy.", "parted_faces": "That work of separation is to the faces that its cut leaves. "}, "gap_of_the_perfect_crystal_eV": {"r²SCAN": 0.77, "HSE06": 1.13, "DD-PBE0": 0.99, "PBEsol": 0.47}, "in_the_perfect_crystal": [{"form": "in place of Si", "r²SCAN": {"site_without_the_guest": {"neighbours": "4 Si at a mean 2.36 Å", "Voronoi_volume_A3": 20.2}, "guest_to_neighbours_A": {"Si": [2.42, 2.42, 2.42, 2.42]}, "guest_Voronoi_volume_A3": 21.4, "largest_move_of_the_host_A": 0.06, "guest_Bader_charge_e": -1.17, "guest_Hirshfeld_moment_muB": 0.55, "cell_moment_muB": 3.0, "levels": [{"eV": 0.14, "filling": 1.0, "share_on_the_guest": 0.12, "share_within_3.2_A": 0.34}, {"eV": 0.5, "filling": 0.0, "share_on_the_guest": 0.17, "share_within_3.2_A": 0.48}, {"eV": 0.56, "filling": 0.0, "share_on_the_guest": 0.16, "share_within_3.2_A": 0.47}, {"eV": 0.59, "filling": 0.0, "share_on_the_guest": 0.16, "share_within_3.2_A": 0.47}]}, "HSE06": {"guest_Hirshfeld_moment_muB": 0.59, "levels": [{"eV": 0.15, "filling": 1.0, "share_on_the_guest": 0.11, "share_within_3.2_A": 0.33}, {"eV": 0.8, "filling": 0.0, "share_on_the_guest": 0.17, "share_within_3.2_A": 0.49}, {"eV": 0.86, "filling": 0.0, "share_on_the_guest": 0.17, "share_within_3.2_A": 0.49}, {"eV": 0.89, "filling": 0.0, "share_on_the_guest": 0.17, "share_within_3.2_A": 0.49}]}, "DD-PBE0": {"guest_Hirshfeld_moment_muB": 0.56}, "PBEsol": {"guest_Hirshfeld_moment_muB": 0.49}}], "at_the_boundary": [{"form": "in place of Si, 1.0 Å from the plane (the roomiest site)", "such_places_per_nm2": 2.65, "r²SCAN": {"site_without_the_guest": {"neighbours": "4 Si at a mean 2.44 Å", "Voronoi_volume_A3": 22.6}, "guest_to_neighbours_A": {"Si": [2.46, 2.47, 2.47, 2.51]}, "guest_Voronoi_volume_A3": 23.6, "largest_move_of_the_host_A": 0.19, "guest_Bader_charge_e": -0.94, "guest_Hirshfeld_moment_muB": 0.14, "cell_moment_muB": 1.0, "levels": [{"eV": -0.21, "filling": 1.0, "share_on_the_guest": 0.09, "share_within_3.2_A": 0.3}, {"eV": -0.02, "filling": 0.0, "share_on_the_guest": 0.12, "share_within_3.2_A": 0.39}, {"eV": 0.59, "filling": 0.0, "share_on_the_guest": 0.17, "share_within_3.2_A": 0.42}, {"eV": 0.67, "filling": 0.0, "share_on_the_guest": 0.17, "share_within_3.2_A": 0.41}], "segregation_energy_eV": -0.81}, "HSE06": {"guest_Hirshfeld_moment_muB": 0.15, "levels": [{"eV": -0.19, "filling": 1.0, "share_on_the_guest": 0.09, "share_within_3.2_A": 0.3}, {"eV": 0.21, "filling": 0.0, "share_on_the_guest": 0.13, "share_within_3.2_A": 0.44}, {"eV": 0.9, "filling": 0.0, "share_on_the_guest": 0.17, "share_within_3.2_A": 0.43}, {"eV": 0.99, "filling": 0.0, "share_on_the_guest": 0.17, "share_within_3.2_A": 0.41}]}, "DD-PBE0": {"guest_Hirshfeld_moment_muB": 0.14}, "PBEsol": {"guest_Hirshfeld_moment_muB": 0.06}}, {"form": "in place of Si, 0.9 Å from the plane", "such_places_per_nm2": 2.65, "r²SCAN": {"site_without_the_guest": {"neighbours": "4 Si at a mean 2.35 Å", "Voronoi_volume_A3": 20.3}, "guest_to_neighbours_A": {"Si": [2.39, 2.4, 2.43, 2.43]}, "guest_Voronoi_volume_A3": 21.3, "largest_move_of_the_host_A": 0.2, "guest_Bader_charge_e": -1.19, "guest_Hirshfeld_moment_muB": 0.17, "cell_moment_muB": 1.0, "levels": [{"eV": -0.02, "filling": 1.0, "share_on_the_guest": 0.14, "share_within_3.2_A": 0.42}, {"eV": 0.27, "filling": 0.0, "share_on_the_guest": 0.15, "share_within_3.2_A": 0.46}, {"eV": 0.87, "filling": 0.0, "share_on_the_guest": 0.12, "share_within_3.2_A": 0.35}, {"eV": 0.93, "filling": 0.0, "share_on_the_guest": 0.07, "share_within_3.2_A": 0.21}], "segregation_energy_eV": -0.73}}, {"form": "in place of Si, 1.7 Å from the plane", "such_places_per_nm2": 2.65, "r²SCAN": {"site_without_the_guest": {"neighbours": "4 Si at a mean 2.39 Å", "Voronoi_volume_A3": 20.9}, "guest_to_neighbours_A": {"Si": [2.42, 2.46, 2.46, 2.46]}, "guest_Voronoi_volume_A3": 21.9, "largest_move_of_the_host_A": 0.2, "guest_Bader_charge_e": -1.04, "guest_Hirshfeld_moment_muB": 0.18, "cell_moment_muB": 1.0, "levels": [{"eV": 0.1, "filling": 1.0, "share_on_the_guest": 0.16, "share_within_3.2_A": 0.46}, {"eV": 0.43, "filling": 0.0, "share_on_the_guest": 0.16, "share_within_3.2_A": 0.46}, {"eV": 0.48, "filling": 0.0, "share_on_the_guest": 0.17, "share_within_3.2_A": 0.42}, {"eV": 0.6, "filling": 0.0, "share_on_the_guest": 0.16, "share_within_3.2_A": 0.4}], "segregation_energy_eV": -0.7}}, {"form": "in place of Si, 0.3 Å from the plane", "such_places_per_nm2": 2.65, "r²SCAN": {"site_without_the_guest": {"neighbours": "4 Si at a mean 2.39 Å", "Voronoi_volume_A3": 20.8}, "guest_to_neighbours_A": {"Si": [2.42, 2.42, 2.44, 2.56]}, "guest_Voronoi_volume_A3": 21.8, "largest_move_of_the_host_A": 0.22, "guest_Bader_charge_e": -1.03, "guest_Hirshfeld_moment_muB": 0.17, "cell_moment_muB": 1.0, "levels": [{"eV": -0.11, "filling": 1.0, "share_on_the_guest": 0.14, "share_within_3.2_A": 0.43}, {"eV": 0.3, "filling": 0.0, "share_on_the_guest": 0.15, "share_within_3.2_A": 0.47}, {"eV": 0.56, "filling": 0.0, "share_on_the_guest": 0.14, "share_within_3.2_A": 0.44}, {"eV": 0.62, "filling": 0.0, "share_on_the_guest": 0.14, "share_within_3.2_A": 0.43}], "segregation_energy_eV": -0.58}}, {"form": "in place of Si, 0.2 Å from the plane", "such_places_per_nm2": 2.65, "r²SCAN": {"site_without_the_guest": {"neighbours": "4 Si at a mean 2.38 Å", "Voronoi_volume_A3": 20.5}, "guest_to_neighbours_A": {"Si": [2.4, 2.44, 2.45, 2.49]}, "guest_Voronoi_volume_A3": 20.6, "largest_move_of_the_host_A": 0.22, "guest_Bader_charge_e": -1.06, "guest_Hirshfeld_moment_muB": 0.18, "cell_moment_muB": 1.0, "levels": [{"eV": -0.19, "filling": 1.0, "share_on_the_guest": 0.14, "share_within_3.2_A": 0.42}, {"eV": 0.21, "filling": 0.0, "share_on_the_guest": 0.16, "share_within_3.2_A": 0.48}, {"eV": 0.59, "filling": 0.0, "share_on_the_guest": 0.14, "share_within_3.2_A": 0.44}, {"eV": 0.71, "filling": 0.0, "share_on_the_guest": 0.13, "share_within_3.2_A": 0.42}], "segregation_energy_eV": -0.57}}, {"form": "in place of Si, 2.8 Å from the plane", "such_places_per_nm2": 2.65, "r²SCAN": {"site_without_the_guest": {"neighbours": "4 Si at a mean 2.38 Å", "Voronoi_volume_A3": 20.8}, "guest_to_neighbours_A": {"Si": [2.43, 2.43, 2.45, 2.46]}, "guest_Voronoi_volume_A3": 21.9, "largest_move_of_the_host_A": 0.21, "guest_Bader_charge_e": -1.08, "guest_Hirshfeld_moment_muB": 0.17, "cell_moment_muB": 1.0, "levels": [{"eV": -0.07, "filling": 1.0, "share_on_the_guest": 0.13, "share_within_3.2_A": 0.39}, {"eV": 0.2, "filling": 0.0, "share_on_the_guest": 0.15, "share_within_3.2_A": 0.45}, {"eV": 0.54, "filling": 0.0, "share_on_the_guest": 0.16, "share_within_3.2_A": 0.46}, {"eV": 0.66, "filling": 0.0, "share_on_the_guest": 0.15, "share_within_3.2_A": 0.44}], "segregation_energy_eV": -0.45}}, {"form": "in place of Si, 2.4 Å from the plane (the tightest site)", "such_places_per_nm2": 2.65, "r²SCAN": {"site_without_the_guest": {"neighbours": "4 Si at a mean 2.35 Å", "Voronoi_volume_A3": 19.3}, "guest_to_neighbours_A": {"Si": [2.4, 2.41, 2.43, 2.43]}, "guest_Voronoi_volume_A3": 20.4, "largest_move_of_the_host_A": 0.24, "guest_Bader_charge_e": -1.18, "guest_Hirshfeld_moment_muB": 0.19, "cell_moment_muB": 1.0, "levels": [{"eV": 0.16, "filling": 1.0, "share_on_the_guest": 0.16, "share_within_3.2_A": 0.44}, {"eV": 0.47, "filling": 0.0, "share_on_the_guest": 0.16, "share_within_3.2_A": 0.45}, {"eV": 0.58, "filling": 0.0, "share_on_the_guest": 0.14, "share_within_3.2_A": 0.44}, {"eV": 0.72, "filling": 0.0, "share_on_the_guest": 0.13, "share_within_3.2_A": 0.42}], "segregation_energy_eV": -0.4}}], "lowest_form": {"segregation_energy_eV": {"r²SCAN": -0.81, "HSE06": -0.9, "DD-PBE0": -0.88, "PBEsol": -0.8}, "agreement": "The methods agree on the sign. In r²SCAN, HSE06, DD-PBE0 and PBEsol the boundary binds the guest. They span 0.10 eV, or 11% of the largest."}, "structure": {"about": "The lowest form at the boundary, relaxed in r²SCAN, in Å, from the guest outwards. The boundary is normal to z.", "cell": [[10.888, 0.0, 0.0], [5.444, 13.88, 0.0], [0.0, 0.0, 31.462]], "atoms": "Au 0.00 0.00 0.00; Si -1.50 -1.30 -1.46; Si 1.20 1.12 -1.85; Si -1.87 0.54 1.52; Si 1.98 -0.85 1.29; Si -2.66 -2.67 0.01; Si -0.13 -2.91 -2.47; Si -0.75 1.15 3.57; Si 2.82 -2.66 0.06; Si 2.09 3.17 -1.04; Si 2.65 -0.33 -2.97; Si 0.71 2.86 2.69; Si -3.66 -0.99 1.28; Si 2.65 2.76 1.19; Si 1.39 -1.97 3.26; Si -0.20 2.17 -3.44; Si -2.79 2.72 1.19; Si 3.74 0.69 1.51; Si -2.94 -0.28 -2.96; Si 1.04 -3.99 -0.76; Si -0.90 -4.13 0.73; Si 4.07 -1.43 -1.46; Si 1.29 -1.95 -4.03; Si -0.32 -3.69 2.94; Si -1.06 4.21 1.90; Si -1.48 3.84 -2.36; Si -3.35 3.22 -1.02; Si 0.44 -0.47 4.80; Si -4.36 1.24 -1.80; Si -1.54 0.67 -4.59; Si 0.40 4.91 -1.35; Si 5.42 -0.03 -0.07; Si -4.11 -2.03 3.30; Si -0.13 -0.93 -5.62; Si -2.19 -3.08 4.28; Si -1.54 -4.66 -3.29; Si 3.95 3.86 -2.36; Si -0.13 5.98 0.67; Si -4.40 -4.05 -0.78; Si 4.76 1.20 3.61; Si -2.14 2.21 5.27; Si 1.23 3.32 -4.98; Si 3.95 0.67 -4.63; Si -4.19 -1.97 -4.05; Si 1.86 3.88 4.45; Si 3.24 -3.08 4.30; Si -0.93 -1.99 5.95; Si 4.39 4.24 1.90; Si 2.46 -5.73 -1.64; Si -1.90 -6.26 0.45; Si 3.31 2.22 5.27; Si 1.89 0.62 6.33; Si 5.22 2.22 -3.46; Si -2.96 -5.76 -1.64; Si 2.59 -3.64 -5.00; Si -2.83 -3.63 -5.00; Si -5.56 -3.05 -2.53; Si 0.65 -5.71 3.70; Si -2.30 5.50 3.37; Si 2.57 1.77 -6.15; Si -3.56 3.90 4.46; Si 2.68 4.96 -4.02; Si -2.75 4.96 -4.01; Si -4.99 -0.47 4.82; Si -2.87 1.78 -6.15; Si 3.13 5.50 3.38; Si 1.31 6.47 -2.86; Si -1.49 -2.58 -6.61; Si -3.55 0.62 6.35; Si 1.23 0.16 -7.21; Si 6.17 2.91 2.71; Si 1.77 6.90 1.97; Si 1.96 -4.74 5.38; Si -5.79 -3.74 2.98; Si -6.32 -4.16 0.75; Si -0.13 -6.28 -4.38; Si -0.84 3.30 6.94; Si 4.52 -1.98 5.96; Si 0.47 4.97 5.95; Si 5.83 4.95 -1.34; Si 0.52 -3.62 6.92; Si -2.26 -0.94 7.54; Si -0.10 4.37 -6.64; Si -3.46 -4.74 5.38; Si -5.56 -0.94 -5.65; Si 5.32 6.01 0.68; Si 1.21 -5.23 -6.04; Si 3.94 -2.58 -6.62; Si 0.55 1.70 7.97; Si -0.81 6.62 4.82; Si 3.18 -0.93 7.54; Si -1.42 6.01 -5.60; Si -4.79 -5.74 3.72; Si -4.19 0.16 -7.22; Si -1.50 2.82 -7.77; Si -0.15 -4.19 -7.66; Si 2.59 -1.49 -8.21; Si -2.84 -1.49 -8.21; Si -0.12 1.22 -8.81; Si 4.60 3.30 6.93; Si 6.68 3.34 -4.99; Si -4.23 -5.23 -6.03; Si -7.01 -4.72 -3.34; Si -0.86 0.14 9.09; Si 1.85 -2.57 8.58; Si 3.94 2.83 -7.76; Si 4.02 6.03 -5.59; Si -4.91 -3.62 6.91; Si -2.15 -6.28 6.50; Si 4.62 6.63 4.81; Si -5.58 -6.31 -4.40; Si 5.35 4.39 -6.64; Si -0.81 -5.18 8.07; Si -3.59 -2.57 8.58; Si -7.34 -6.27 0.44; Si 5.91 4.98 5.95; Si 6.76 6.48 -2.86; Si 1.18 -3.08 -9.23; Si 1.89 6.00 7.53; Si -2.20 4.36 8.53; Si -1.43 -0.46 -9.79; Si 1.30 5.45 -8.19; Si 5.99 1.71 7.97; Si 3.25 4.36 8.54; Si 1.91 2.75 9.59; Si 4.58 0.15 9.09; Si 7.23 6.91 1.98; Si 2.62 -6.79 -7.15; Si 0.46 -1.49 10.13; Si -2.82 -6.79 -7.15; Si 5.33 1.23 -8.81; Si -5.60 -4.18 -7.66; Si 2.59 3.90 -9.40; Si -2.86 3.90 -9.40; Si 4.01 -0.45 -9.78; Si -3.53 2.75 9.59; Si -4.27 -3.08 -9.23; Si -1.50 -5.75 -8.82; Si -2.18 -4.13 9.69; Si 1.17 2.31 -10.47; Si 3.27 -4.13 9.69; Si -2.19 1.19 10.75; Si -0.14 -2.11 -10.92; Si 3.25 1.19 10.75; Si -4.99 -1.49 10.12; Si 0.53 -6.78 9.13; Si -6.26 -5.18 8.06; Si -0.83 5.45 10.13; Si -4.27 2.30 -10.47; Si 2.61 0.62 -11.28; Si 2.50 -4.63 -10.35; Si -2.83 0.62 -11.28; Si -2.95 -4.63 -10.35; Si -0.04 6.50 -9.78; Si -0.83 -3.05 11.33; Si -7.59 -6.28 6.50; Si 0.58 3.85 11.16; Si 1.80 -0.44 11.71; Si 6.74 5.45 -8.19; Si -1.41 4.99 -10.93; Si 7.33 6.01 7.53; Si -3.65 -0.44 11.71; Si 1.88 -5.73 10.73; Si -4.92 -6.78 9.12; Si 4.61 5.45 10.13; Si -5.59 -2.11 -10.91; Si 1.35 -0.99 -12.36; Si -0.74 2.31 12.28; Si -6.94 -5.75 -8.81; Si -0.24 3.34 -12.16; Si -1.62 -3.64 -12.02; Si -3.57 -5.73 10.73; Si 4.03 4.99 -10.93; Si 5.40 6.50 -9.78; Si -4.10 -0.99 -12.35; Si 1.23 -6.28 -11.44; Si 3.83 -3.64 -12.02; Si -2.27 -1.95 12.86; Si -1.68 1.62 -13.03; Si 0.59 -4.64 12.40; Si 6.02 3.85 11.16; Si -6.28 -3.05 11.32; Si 4.70 2.31 12.28; Si 3.17 -1.96 12.86; Si 0.53 0.66 13.37; Si -2.25 6.48 11.71; Si 5.20 3.34 -12.16; Si 3.77 1.62 -13.03; Si -4.21 -6.28 -11.44; Si 3.19 6.48 11.71; Si 0.09 0.28 -13.83; Si 1.90 4.83 12.84; Si -0.64 -5.65 -12.77; Si -4.86 -4.64 12.40; Si -3.54 4.83 12.84; Si 2.71 -2.39 -13.75; Si -2.74 -2.39 -13.75; Si -2.34 6.51 -12.46; Si -4.91 0.65 13.37; Si 3.11 6.51 -12.46; Si -1.35 -0.43 14.38; Si -2.07 3.30 13.94; Si -0.85 -6.32 13.20; Si 2.00 -3.60 14.08; Si 3.38 3.30 13.94; Si 1.84 1.74 -14.55; Si 0.82 3.85 -14.25; Si 5.53 0.28 -13.83; Si -3.44 -3.60 14.08; Si 2.40 1.29 14.70; Si 4.10 -0.43 14.38; Si -3.04 1.29 14.70; Si -3.60 1.74 -14.55; Si -0.84 -1.48 -15.05; Si -6.09 -5.65 -12.77; Si 0.42 5.95 14.28; Si 0.94 -3.09 -15.29; Si 2.60 5.46 -14.48; Si -2.84 5.46 -14.48; Si 4.61 -1.48 -15.05; Si -0.08 -5.20 -14.99; Si -6.30 -6.32 13.20; Si -2.01 -5.32 14.96; Si 6.27 3.85 -14.25; Si -4.51 -3.09 -15.29; Si -0.95 4.55 15.68; Si 5.86 5.95 14.28; Si -5.53 -5.20 -14.99; Si 4.50 4.55 15.68; Si 1.67 -6.66 -15.71; Si -3.78 -6.66 -15.71; Si -7.45 -5.32 14.96"}, "run_times": ["relaxations with the learned potential PET-MAD, which propose the guest's sites, 2 runs (216 to 232 atoms): 67 to 158 s each on 16 vCPUs (AMD EPYC).", "r²SCAN relaxation, 3 runs (216 to 232 atoms): 128 to 243 s each on 8 vCPUs (AMD EPYC).", "r²SCAN relaxation, 11 runs (216 to 232 atoms): 522 to 3,510 s each on 16 vCPUs (AMD EPYC, Intel Xeon).", "r²SCAN relaxation, 9 runs (216 to 232 atoms): 48 to 120 s each on one H200.", "r²SCAN relaxation, 3 runs (216 to 232 atoms): 67 to 89 s each on one H100.", "r²SCAN single point, with a search for lower electronic states, in the DFT code, 3 runs (216 to 232 atoms): 161 to 621 s each on 16 vCPUs (AMD EPYC).", "r²SCAN band edges of the perfect crystal (2 atoms): 3 s on 16 vCPUs (AMD EPYC).", "HSE06 stresses of the perfect crystal, for its lattice, in the DFT code (2 atoms): 7 s on 16 vCPUs (AMD EPYC).", "HSE06 single point, with a search for lower electronic states, in the DFT code, 2 runs (216 to 232 atoms): 29 to 36 s each on one H100.", "HSE06 single point, with a search for lower electronic states, in the DFT code, 2 runs (216 to 232 atoms): 25 to 28 s each on one H200.", "HSE06 band edges of the perfect crystal (2 atoms): 6 s on 16 vCPUs (AMD EPYC).", "r²SCAN electronic permittivity of the perfect crystal (2 atoms): 3 s on 16 vCPUs (AMD EPYC).", "DD-PBE0 stresses of the perfect crystal, for its lattice, in the DFT code (2 atoms): 12 s on 16 vCPUs (AMD EPYC).", "DD-PBE0 single point, with a search for lower electronic states, in the DFT code, 4 runs (216 to 232 atoms): 26 to 37 s each on one H200.", "DD-PBE0 band edges of the perfect crystal (2 atoms): 7 s on 16 vCPUs (AMD EPYC).", "PBEsol stresses of the perfect crystal, for its lattice, in the DFT code (2 atoms): 3 s on 16 vCPUs (AMD EPYC).", "PBEsol single point, with a search for lower electronic states, in the DFT code, 2 runs (216 atoms): 277 to 965 s each on 8 vCPUs (AMD EPYC).", "PBEsol band edges of the perfect crystal (2 atoms): 5 s on 16 vCPUs (AMD EPYC).", "r²SCAN single point, with a search for lower electronic states, in the DFT code, 7 runs (232 atoms): 37 to 54 s each on one H200.", "PBEsol single point, with a search for lower electronic states, in the DFT code (232 atoms): 22 s on one H200.", "PBEsol single point, with a search for lower electronic states, in the DFT code (232 atoms): 16 s on one H100."]}